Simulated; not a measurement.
{"formula": "Fe2Ni3Rh", "space_group": "Cmmm", "property": "magnetocrystalline anisotropy and orbital moments", "method": {"name": "r²SCAN with spin–orbit coupling, in the projected form, by second variation, summed by tetrahedra", "program": "dft", "known_error": "On 20 ferromagnetic metals in our tests, given their measured structures and orders, it had the measured easy direction for 16 and the anisotropy constant within a factor of two for 10, but another order can reverse its sign. r²SCAN has no unique form for spins that can tilt. On 60 random magnets with small cells, in the DFT code but with smearing, older PAW data and coarser k-meshes, the spin–orbit part in its multicollinear form, which we trust less, differed from the projected form's by a median of 21%, and had the other sign for 6. In the projected form, second variation came within 10% of self-consistent runs for 56 of the 58 of those that had both."}, "notes": ["The anisotropy is for 0 K, and includes the dipolar energy. We haven't tested the orbital moments against measurements.", "An element's sites are numbered as they come in the structure.", "The remaining notes are on the crystal's structure and ground state.", "r²SCAN puts the magnetic metals Cr, Fe and Co too low in energy beside many of their compounds, so one that has been made can seem unstable, most of all where that element is among its competing phases.", "r²SCAN can give a metal moments that are too large, or that the real one lacks, and can choose the wrong order."], "caution": "Some of these results are doubtful; see the notes after them.", "values": {"anisotropy_constant_MJ_per_m3": 0.059, "anisotropy_energy_meV_per_magnetic_atom": 0.0051, "easy_axis": "c", "hard_axis": "a", "direction_is_clear_of_the_k_point_error": false, "spin_magnetisation_T": 1.52, "orbital_moments_μB": {"spins along c": {"Fe": 0.058, "Ni1": 0.048, "Ni2": 0.053, "Rh": 0.056}, "spins along b": {"Fe": 0.052, "Ni1": 0.045, "Ni2": 0.047, "Rh": 0.054}}}, "structure": {"cell": {"a": 3.609, "b": 10.78, "c": 3.601}, "sites": [["Fe", "4i", 0, 0.3343, 0], ["Ni", "2c", 0.5, 0, 0.5], ["Ni", "4j", 0, 0.1687, 0.5], ["Rh", "2a", 0, 0, 0]], "relaxed_in": "r²SCAN", "starting_structure": "a calculated one from the Alexandria database"}, "ground_state": {"method": "r²SCAN", "program": "dft", "energy_above_hull_meV_per_atom": 48, "magnetic_order": "ferromagnetic"}, "notes_on_the_results": {"notes": ["Spin–orbit coupling is added to the collinear state by second variation. In r²SCAN the spin moments within atomic spheres are Fe 3.16, Ni1 0.87, Ni2 0.83, Rh 0.79 μB. The magnetic atoms are taken to be those of Fe, Ni1 and Ni2.", "The easiest direction comes out as c. Spins along b cost 0.0051 meV per magnetic atom more, and along a, the hardest, 0.0477. The barrier between the first two is K = 0.059 MJ/m³, to within about 0.067 from the k-points and how they are summed. K is too near its error, so which direction is easier isn't settled.", "In meV per magnetic atom, the energy along b less that along c is made of +0.0156 from spin–orbit coupling in second variation with smearing, −0.0049 from removing the smearing and −0.0055 from the dipolar fields between the atoms (without a sample's shape). Half the change in each element's spin–orbit energy is Fe +0.0780, Ni −0.0469, Rh −0.0186. That splits what two elements cause together equally between them, and would add up to the first part if second order were exact.", "Orbital moments are means over a site's atoms, projected on orthogonalised (Löwdin) atomic orbitals, in second variation, and positive where parallel to the atom's spin.", "The anisotropy field 2|K|/M would be 0.097 T and the hardness 0.18, but no field, magnetic hardness or energy product is given as a value, since K's sign isn't settled.", "The elements' parts nearly cancel, so second variation may be far off a self-consistent result.", "The dipolar part is summed over the spin density of the run without spin–orbit coupling. It leaves out each atom's field on itself, taking an atom to be all the points that lie nearest to it.", "In its projected form, r²SCAN sees the spin density only along the direction that is being tested, so a tilt of the spins away from that direction has no exchange field.", "The finest k-mesh has 4,800 points. The directions' energies are summed on it by tetrahedra, which have no smearing but converge more slowly with the k-mesh. The density, the spin and orbital moments and the elements' shares have a Gaussian smearing of 0.1 eV. The PAW data and the cutoff, of 561 eV, are the defaults of the DFT code.", "The remaining notes are on the crystal's structure and ground state.", "The ground state leaves out spin–orbit coupling, which is strong on Rh, and can change or remove the moments, and with them the order and any gap."]}, "run_times": {"this_property": ["r²SCAN single point (6 atoms, 600 k-points, spin-polarised): 15 s on 4 vCPUs (Intel Xeon).", "NumPy and SciPy, dipolar sum over the spin density: 2 s on 4 vCPUs (Intel Xeon).", "r²SCAN single point with force-theorem magnetic anisotropy, continued from the converged state (6 atoms, 600 k-points, 4,800-point k-mesh for the non-self-consistent bands, spin-polarised): 2.0 min on 4 vCPUs (Intel Xeon).", "Together these used 9.3 vCPU-minutes."]}}